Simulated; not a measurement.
{"formula": "Sr4Mn3Ge3O15", "space_group": "P6_3/m", "property": "relaxed structure and formation energy", "method": {"name": "r²SCAN", "program": "dft", "known_error": "On oxides and halides in our tests, it missed measured formation enthalpies by 0.07 eV per atom and volumes by 1% on average. Its competing phases and elements may have used any of our builds. Put on one zero, their energies agreed within 0.13 meV per atom in nine of ten, but about one magnetic run in fifty ended in another state."}, "notes": ["A learned potential took the relaxation's first steps, and DFT finished it. No distortion of lower symmetry was looked for, except any that an order of spins or orbitals brings, so the crystal may be unstable against one.", "The hull is built from a list of measured and predicted phases of these elements, in the same method. Most of those were relaxed by a learned potential and then loosely by DFT, which in a few left the potential's cell as it was.", "In our tests the cohesive energies of 22 transition metals missed by 0.4 eV per atom on average, and a compound carries its elements' errors in proportion.", "The states at the Fermi level are averaged over about 0.1 eV.", "A label such as Sr1 counts that element's sites, in the structure's order.", "Our list of phases has no other structure of this formula, so none was compared.", "Without a U, r²SCAN can turn an insulating oxide or halide with moments into a metal.", "r²SCAN can give a metal moments that are too large, or that the real one lacks, and can choose the wrong order."], "values": {"formation_energy_eV_per_atom": -2.462, "energy_above_hull_meV_per_atom": 0, "cohesive_energy_eV_per_atom": 5.31, "band_gap_eV": 0.0, "states_at_fermi_level_per_eV_per_atom": 0.16, "unenhanced_sommerfeld_coefficient_mJ_per_K2_per_mol_of_atoms": 0.37, "density_g_per_cm3": 4.84, "volume_Å3_per_atom": 13.35, "magnetic_order": "ferromagnetic", "kind_of_order_is_decided_in_this_method": true, "net_moment_μB_per_formula_unit": 11.0, "dimensions_of_bonding": 3, "is_polar": false, "nearest_neighbours_Å": {"Ge–O": 1.75, "Mn–O": 1.9, "Sr–O": 2.48}, "neighbours": {"Sr1": "9 O (6 at 2.57 and 3 at 2.71 Å)", "Sr2": "8 O (6 at 2.48 to 2.72 and 2 at 3.07 Å)", "Mn": "6 O (2 at 1.90, 2 at 1.97 and 2 at 2.08 Å) [MnO₆ octahedron, angles 80 to 100°]", "Ge": "4 O (2 at 1.75 and 2 at 1.77 Å) [GeO₄ tetrahedron, angles 100 to 116°]", "O1": "2 Mn at 1.90 Å (106° apart) and 2 Sr at 2.67 and 2.71 Å", "O2": "1 Ge at 1.77 Å and 4 Sr (1 at 2.48, 1 at 2.56 and 2 at 3.07 Å)", "O3": "1 Ge at 1.77 Å, 2 Mn at 2.08 Å and 1 Sr at 2.72 Å", "O4": "1 Ge at 1.75 Å, 1 Mn at 1.97 Å (Ge–O–Mn 116°) and 2 Sr at 2.55 and 2.57 Å"}, "shortest_distances_of_other_pairs_Å": {"Mn–Mn": 3.03, "Mn–Ge": 3.15, "Sr–Ge": 3.29, "Sr–Mn": 3.59, "Sr–Sr": 3.8}, "lowest_mixture_of_other_formulas": [{"formula": "SrGeO3", "space_group": "P-1", "share_of_atoms": 0.6, "formation_energy_eV_per_atom": -2.521, "structure_is_from": "the Materials Project"}, {"formula": "SrMn7O12", "space_group": "Im-3", "share_of_atoms": 0.267, "formation_energy_eV_per_atom": -2.229, "structure_is_from": "the Materials Project"}, {"formula": "SrMnO3", "space_group": "P6_3/mmc", "share_of_atoms": 0.133, "formation_energy_eV_per_atom": -2.628, "structure_is_from": "the Materials Project"}], "energy_above_that_mixture_meV_per_atom": -4}, "measured": ["Measured at an unlisted temperature: a = 11.228 Å and c = 6.082 Å (West et al., Journal of Solid State Chemistry, 2013; COD 1562514). The relaxed volume is 0.5% larger. In the measured cell, the relaxed fractional coordinates put every atom within 0.06 Å of its measured place.", "Measured: volume 13.28 Å³/atom (293 K, diffraction)."], "structure": {"cell": {"a": 11.273, "c": 6.064}, "sites": [["Sr", "2c", "1/3", "2/3", 0.25], ["Sr", "6h", 0.1147, 0.2782, 0.25], ["Mn", "6g", 0.5, 0, 0], ["Ge", "6h", 0.4081, 0.2225, 0.25], ["O", "6h", 0.0723, 0.6168, 0.25], ["O", "6h", 0.2274, 0.1376, 0.25], ["O", "6h", 0.434, 0.0799, 0.25], ["O", "12i", 0.1615, 0.4761, 0.5057]], "relaxed_in": "r²SCAN", "before_relaxation": {"source": "a measured one from the Crystallography Open Database", "space_group": "P6_3/m", "cell": {"a": 11.228, "c": 6.082}, "sites": [["Sr", "2c", "1/3", "2/3", 0.25], ["Sr", "6h", 0.1151, 0.2776, 0.25], ["Mn", "6g", 0.5, 0, 0], ["Ge", "6h", 0.4076, 0.2226, 0.25], ["O", "6h", 0.0718, 0.6157, 0.25], ["O", "6h", 0.2295, 0.1362, 0.25], ["O", "6h", 0.4282, 0.0779, 0.25], ["O", "12i", 0.162, 0.4764, 0.5065]]}}, "notes_on_the_results": {"notes": ["Through its 9 O, Sr1 shares faces with 3 Sr, edges with 6 Mn, and corners with 6 Ge. Through its 8 O, Sr2 shares a face with 1 Sr, edges with 4 Sr, 2 Mn and 3 Ge, and corners with 4 Sr, 2 Mn and 1 Ge. Through its 6 O, Mn shares edges with 4 Sr and 2 Mn, and corners with 2 Sr and 4 Ge. Through its 4 O, Ge shares edges with 3 Sr, and corners with 3 Sr and 4 Mn.", "The formation energy is relative to fcc Sr (ferromagnetic in r²SCAN, unlike the real metal; the moments lower that metal by about 8 meV per Sr atom), antiferromagnetic δ-Mn (lower in r²SCAN than its usual form), diamond Ge and O₂ molecules.", "The relaxed crystal is itself among the listed phases, and the Materials Project or the COD lists a sample in its space group.", "Its Fermi level lies about 0.5 eV above a gap of about 0.9 eV, with 4 electrons between them for every 50 atoms, and about 0.3 eV below a gap of about 0.7 eV, with 2 holes between them for every 50 atoms."]}, "run_times": {"relaxation_and_ground_state": ["The learned potential PET-OMat, first guess at the structure, which DFT may not use (50 atoms): 10 s on 4 vCPUs (Intel Xeon).", "r²SCAN single point, 3 runs (50 atoms, spin-polarised): from 44 s (16 k-points) to 74 s (54 k-points, light settings) on 4 vCPUs (AMD EPYC), summing to 2.8 min.", "r²SCAN single point, 9 runs (spin-polarised): from 25 s (50 atoms, 54 k-points, light settings) to 8.2 min (100 atoms, 144 k-points) on 16 vCPUs, summing to 19 min.", "r²SCAN single point (50 atoms, 54 k-points, spin-polarised, light settings): 4 s on one H100 GPU.", "r²SCAN relaxation (50 atoms, 96 k-points, spin-polarised, 6 steps): 6 s on one H100 GPU.", "r²SCAN single point with band energies (50 atoms, 288 k-points, bands at 62 k-points, spin-polarised): 7 s on one H100 GPU.", "r²SCAN single point with band energies (50 atoms, 288 k-points, bands at 3 k-points, spin-polarised): 82 s on 16 vCPUs (Intel Xeon).", "Together these used 5.7 vCPU-hours and 16 s of an H100."]}}